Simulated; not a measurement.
{"formula": "LaSn2Sb2", "space_group": "Cmcm", "property": "orbital make-up of the electronic states", "method": {"name": "r²SCAN+rVV10, with Löwdin's projections of the states", "program": "our DFT code", "known_error": "In our tests on 61 crystals, our DFT code and VASP agreed within 0.05 eV on a centre and 1 point on a share nine times in ten, but another choice of orbitals often changes a share by 10 to 60% of itself, and typically moves a centre by 0.1 eV, or by 0.3 for an early metal's d and 0.7 for a metal's p."}, "notes": ["Our DFT code projects the states on free atoms' orbitals, made orthogonal by Löwdin's method, and our own script averages over energy, so counts and shares are approximate.", "A shell's centre is the mean energy of the middle 80% of its filled states, over all its element's atoms, and its marks are the means around their 10% and 90% points. Its count includes its share of the bonds, so a formally empty shell has one too.", "Energies are from the Fermi level, and states are counted down to −12 eV, or −17 for La 5d, Sn 5s, Sn 5p, Sb 5s and Sb 5p. A shell may have gaps between its marks, so its centre is a mean and needn't be a level. Weight in a distant band can pull a mark far out, and the centre too.", "Densities of states are of both spins, and are converged to about 5%, except beside narrow peaks and in dips. Those at the Fermi level are averaged over about 0.1 eV, so beside a steep edge they take in its tail.", "The rest of the states lies in shells that aren't named, such as most elements' outer s, or in no orbital, as between the atoms. Most metals' empty p shells aren't projected on, so their neighbours' counts and shares take in part of that weight.", "The d shell of La is wide enough to take in part of the neighbours' states, so its weight in the filled states and at the Fermi level can be too high.", "The f shell of La is empty in the free atom, so its count is mixed in from other states, and its weight in the filled states and at the Fermi level depends much on the projection.", "These states are calculated without spin–orbit coupling, which would split Sb 5p and Sn 5p."], "values": {"filled_shells": {"La 5d": {"electrons_per_atom": 2.2, "centre_eV": -2.61, "lower_mark_eV": null, "upper_mark_eV": -0.7}, "La 4f": {"electrons_per_atom": 0.2, "centre_eV": -1.44, "lower_mark_eV": -4.9, "upper_mark_eV": -0.3}, "Sn 5s": {"electrons_per_atom": 1.7, "centre_eV": -6.63, "lower_mark_eV": -10.0, "upper_mark_eV": -1.7}, "Sn 5p": {"electrons_per_atom": 2.3, "centre_eV": null, "lower_mark_eV": null, "upper_mark_eV": -0.6}, "Sb 5s": {"electrons_per_atom": 1.6, "centre_eV": -9.08, "lower_mark_eV": -10.7, "upper_mark_eV": -5.5}, "Sb 5p": {"electrons_per_atom": 3.4, "centre_eV": -2.42, "lower_mark_eV": -5.5, "upper_mark_eV": -0.8}}, "states_at_the_fermi_level_per_eV_per_atom": 0.32, "mean_states_per_eV_per_atom_in_ranges_from_the_fermi_level": {"−1.5 to 0 eV": 0.52, "−0.3 to 0 eV": 0.41, "0 to 0.3 eV": 0.35, "0 to 1.5 eV": 0.46}, "shares_at_the_fermi_level_percent": {"Sn 5p": 35, "Sb 5p": 30, "La 5d": 15, "Sn 5s": 11, "La 4f": 4, "Sb 5s": 3, "the rest": 4}, "states_at_the_fermi_level_per_eV_per_atom_of_its_element": {"La 5d": 0.24, "La 4f": 0.058, "Sn 5s": 0.087, "Sn 5p": 0.28, "Sb 5s": 0.021, "Sb 5p": 0.24}}, "structure": {"cell": {"a": 4.301, "b": 30.576, "c": 4.493}, "sites": [["La", "4c", 0, 0.1659, 0.25], ["Sn", "4c", 0, 0.5343, 0.25], ["Sn", "4c", 0, 0.939, 0.25], ["Sb", "4c", 0, 0.3662, 0.25], ["Sb", "4c", 0, 0.7506, 0.25]], "relaxed_in": "r²SCAN+rVV10", "starting_structure": "a calculated one from the Alexandria database"}, "ground_state": {"method": "r²SCAN+rVV10", "program": "our DFT code", "energy_above_hull_meV_per_atom": 87, "magnetic_order": "none"}, "notes_on_the_results": {"notes": ["Part of Sn 5p lies far down, among the s bands, which pull its lower mark down to −8.5 eV, and can pull its centre too, which comes out at −3.24 eV, so neither is given as a value.", "Part of La 5d lies far down, among the s bands, which pull its lower mark down to −8.4 eV, so that isn't given as a value.", "Within 1.5 eV of the Fermi level the density of states, per eV and atom and averaged over about 0.1 eV, is highest (0.73) at the upper end of that range. Within 1.5 eV of the Fermi level it is lowest (0.32) at +0.05 eV."]}, "run_times": {"this_property": ["Our DFT code, r²SCAN+rVV10 single point with density of states (10 atoms, 8×8×8 k-mesh, 3,840-point k-mesh for the density of states): 75 s on 16 vCPUs (AMD EPYC)."]}}